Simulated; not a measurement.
{"formula": "Bi4Ru6O19", "space_group": "P1", "property": "electric field gradients and quadrupole couplings", "method": {"name": "r²SCAN", "program": "dft", "known_error": "In our tests on 74 crystals, none a known magnet or with a U, 83 quadrupole couplings lay typically 10% from the measured ones, but small ones can be far off, and in four salts with nearly degenerate d orbitals Fe's Mössbauer splittings were mostly 1.6 to 3 times too large."}, "notes": ["The gradients are for atoms at rest. Vzz is the tensor's principal value of largest size. A coupling is the size of eQVzz/h, for the isotope's tabulated quadrupole moment Q (Stone, IAEA, INDC(NDS)-0833, 2021, and for Bi arXiv:2503.19488). A site's number counts its element's sites in the structure's order. The gradients are calculated with harder PAW data than usual, which can change the gradients at elements other than Bi by about a tenth.", "Spin–orbit coupling is left out, which can move the gradients at and beside Bi. In our tests it moved some heavy elements' by next to nothing, and Bi's in Bi₂Se₃ by over half.", "The gradients are those of the magnetic state, whose order, uneven filling of the orbitals or slight distortion can give a site a gradient or an asymmetry that the structure's symmetry forbids. Where it makes a site's atoms differ, the largest is given. An NQR line leaves out the hyperfine field of that order, which would split it.", "The remaining notes are on the crystal's structure and ground state.", "The magnetic orders were compared without spin–orbit coupling, which is strong on Ru, and can change which is lowest.", "r²SCAN can choose the wrong magnetic order, or give one to a crystal that really has none."], "caution": "Some of these results are doubtful; see the notes after them.", "structure": {"cell": {"a": 7.716, "b": 7.771, "c": 7.792, "alpha": 109.41, "beta": 109.27, "gamma": 109.14}, "sites": [["Bi", "1a", 0, 0, 0], ["Bi", "1a", 0.0005, 0.2897, 0.6867], ["Bi", "1a", 0.2981, 0.5948, 0.2796], ["Bi", "1a", 0.6106, 0.3103, 0.0102], ["Ru", "1a", 0.1181, 0.9284, 0.4788], ["Ru", "1a", 0.3461, 0.7977, 0.8414], ["Ru", "1a", 0.4798, 0.4294, 0.6225], ["Ru", "1a", 0.4884, 0.1555, 0.3514], ["Ru", "1a", 0.6239, 0.7993, 0.1186], ["Ru", "1a", 0.8455, 0.6615, 0.4906], ["O", "1a", 0.0349, 0.2995, 0.9879], ["O", "1a", 0.0466, 0.6735, 0.726], ["O", "1a", 0.2573, 0.9186, 0.3099], ["O", "1a", 0.2824, 0.236, 0.6694], ["O", "1a", 0.3026, 0.2896, 0.309], ["O", "1a", 0.3101, 0.561, 0.6169], ["O", "1a", 0.311, 0.6295, 0.9872], ["O", "1a", 0.3486, 0.9335, 0.683], ["O", "1a", 0.3551, 0.0467, 0.0436], ["O", "1a", 0.5961, 0.6017, 0.2374], ["O", "1a", 0.6351, 0.0012, 0.3592], ["O", "1a", 0.645, 0.5848, 0.9229], ["O", "1a", 0.6553, 0.2936, 0.655], ["O", "1a", 0.6623, 0.9734, 0.9835], ["O", "1a", 0.6797, 0.6584, 0.6198], ["O", "1a", 0.7138, 0.3573, 0.3437], ["O", "1a", 0.9274, 0.9627, 0.2717], ["O", "1a", 0.9758, 0.618, 0.3089], ["O", "1a", 0.9781, 0.9736, 0.6535]], "relaxed_in": "r²SCAN", "starting_structure": "a calculated one from the Alexandria database"}, "values": {"sites": {"Bi1": {"Vzz_1e21_V_per_m2": -15.3, "asymmetry": 0.38, "Vzz_axis": "at 17° to its shortest bond (to O)", "isotope": "209Bi", "quadrupole_coupling_size_MHz": 156, "highest_NQR_line_MHz": 25.8}, "Bi2": {"Vzz_1e21_V_per_m2": -23.0, "asymmetry": 0.55, "Vzz_axis": "at 22° to its shortest bond (to O)", "isotope": "209Bi", "quadrupole_coupling_size_MHz": 235, "highest_NQR_line_MHz": 38.2}, "Bi3": {"Vzz_1e21_V_per_m2": -29.3, "asymmetry": 0.19, "Vzz_axis": "at 12° to its shortest bond (to O)", "isotope": "209Bi", "quadrupole_coupling_size_MHz": 299, "highest_NQR_line_MHz": 49.7}, "Bi4": {"Vzz_1e21_V_per_m2": 27.1, "asymmetry": 0.43, "Vzz_axis": "at 77° to its shortest bond (to O)", "isotope": "209Bi", "quadrupole_coupling_size_MHz": 277, "highest_NQR_line_MHz": 45.4}, "Ru1": {"Vzz_1e21_V_per_m2": 15.8, "asymmetry": 0.81, "isotope": "101Ru", "quadrupole_coupling_size_MHz": 175, "highest_NQR_line_MHz": 47.9}, "Ru2": {"Vzz_1e21_V_per_m2": -7.24, "asymmetry": 0.96, "isotope": "101Ru", "quadrupole_coupling_size_MHz": 80.6, "highest_NQR_line_MHz": 21.4}, "Ru3": {"Vzz_1e21_V_per_m2": 14.3, "asymmetry": 0.54, "isotope": "101Ru", "quadrupole_coupling_size_MHz": 159, "highest_NQR_line_MHz": 45.3}, "Ru4": {"Vzz_1e21_V_per_m2": -6.94, "asymmetry": 0.68, "isotope": "101Ru", "quadrupole_coupling_size_MHz": 77.2, "highest_NQR_line_MHz": 21.5}, "Ru5": {"Vzz_1e21_V_per_m2": 14.5, "asymmetry": 0.91, "isotope": "101Ru", "quadrupole_coupling_size_MHz": 161, "highest_NQR_line_MHz": 43.2}, "Ru6": {"Vzz_1e21_V_per_m2": -8.08, "asymmetry": 0.68, "isotope": "101Ru", "quadrupole_coupling_size_MHz": 89.8, "highest_NQR_line_MHz": 25.0}, "O1": {"Vzz_1e21_V_per_m2": -6.63, "asymmetry": 0.12, "isotope": "17O", "quadrupole_coupling_size_MHz": 4.1, "highest_NQR_line_MHz": 1.23}, "O2": {"Vzz_1e21_V_per_m2": 6.94, "asymmetry": 0.37, "isotope": "17O", "quadrupole_coupling_size_MHz": 4.3, "highest_NQR_line_MHz": 1.26}, "O3": {"Vzz_1e21_V_per_m2": 6.72, "asymmetry": 0.9, "isotope": "17O", "quadrupole_coupling_size_MHz": 4.16, "highest_NQR_line_MHz": 1.12}, "O4": {"Vzz_1e21_V_per_m2": -4.44, "asymmetry": 0.99, "isotope": "17O", "quadrupole_coupling_size_MHz": 2.75, "highest_NQR_line_MHz": 0.729}, "O5": {"Vzz_1e21_V_per_m2": -7.79, "asymmetry": 0.0, "isotope": "17O", "quadrupole_coupling_size_MHz": 4.82, "highest_NQR_line_MHz": 1.45}, "O6": {"Vzz_1e21_V_per_m2": 6.39, "asymmetry": 0.49, "isotope": "17O", "quadrupole_coupling_size_MHz": 3.95, "highest_NQR_line_MHz": 1.14}, "O7": {"Vzz_1e21_V_per_m2": -7.36, "asymmetry": 0.14, "isotope": "17O", "quadrupole_coupling_size_MHz": 4.56, "highest_NQR_line_MHz": 1.36}, "O8": {"Vzz_1e21_V_per_m2": 6.25, "asymmetry": 0.36, "isotope": "17O", "quadrupole_coupling_size_MHz": 3.87, "highest_NQR_line_MHz": 1.13}, "O9": {"Vzz_1e21_V_per_m2": 4.43, "asymmetry": 0.54, "isotope": "17O", "quadrupole_coupling_size_MHz": 2.74, "highest_NQR_line_MHz": 0.782}, "O10": {"Vzz_1e21_V_per_m2": 3.28, "asymmetry": 0.6, "isotope": "17O", "quadrupole_coupling_size_MHz": 2.03, "highest_NQR_line_MHz": 0.573}, "O11": {"Vzz_1e21_V_per_m2": 6.45, "asymmetry": 0.52, "isotope": "17O", "quadrupole_coupling_size_MHz": 3.99, "highest_NQR_line_MHz": 1.14}, "O12": {"Vzz_1e21_V_per_m2": 6.41, "asymmetry": 0.79, "isotope": "17O", "quadrupole_coupling_size_MHz": 3.97, "highest_NQR_line_MHz": 1.09}, "O13": {"Vzz_1e21_V_per_m2": -7.4, "asymmetry": 0.3, "isotope": "17O", "quadrupole_coupling_size_MHz": 4.58, "highest_NQR_line_MHz": 1.35}, "O14": {"Vzz_1e21_V_per_m2": -8.94, "asymmetry": 0.08, "isotope": "17O", "quadrupole_coupling_size_MHz": 5.53, "highest_NQR_line_MHz": 1.66}, "O15": {"Vzz_1e21_V_per_m2": 6.26, "asymmetry": 0.13, "isotope": "17O", "quadrupole_coupling_size_MHz": 3.87, "highest_NQR_line_MHz": 1.16}, "O16": {"Vzz_1e21_V_per_m2": -6.64, "asymmetry": 0.97, "isotope": "17O", "quadrupole_coupling_size_MHz": 4.11, "highest_NQR_line_MHz": 1.09}, "O17": {"Vzz_1e21_V_per_m2": 5.7, "asymmetry": 0.92, "isotope": "17O", "quadrupole_coupling_size_MHz": 3.53, "highest_NQR_line_MHz": 0.945}, "O18": {"Vzz_1e21_V_per_m2": -7.95, "asymmetry": 0.23, "isotope": "17O", "quadrupole_coupling_size_MHz": 4.92, "highest_NQR_line_MHz": 1.46}, "O19": {"Vzz_1e21_V_per_m2": -8.84, "asymmetry": 0.06, "isotope": "17O", "quadrupole_coupling_size_MHz": 5.47, "highest_NQR_line_MHz": 1.64}}}, "ground_state": {"method": "r²SCAN", "program": "dft", "energy_above_hull_meV_per_atom": 77, "magnetic_order": "antiferromagnetic"}, "notes_on_the_results": {"notes": ["By Löwdin's projections, Bi2's p orbital along the axis of Vzz holds 0.54 electrons, and the two across it 0.49 each on average; Bi3's p orbital along the axis of Vzz holds 0.54 electrons, and the two across it 0.49 each on average; Bi4's p orbital along the axis of Vzz holds 0.48 electrons, and the two across it 0.53 each on average. These counts move charge from anions to cations, so they compare only between sites with like neighbours, and to about 0.03 electron. In our tests an imbalance of under 0.2 electron followed the gradient poorly.", "Where the asymmetry is near 1, Vzz's sign and axis say little.", "The remaining notes are on the crystal's structure and ground state.", "The crystal's relaxation began in space group I23 with 29 atoms in the primitive cell, and didn't keep that symmetry.", "Against the structure on which the magnetic orders were first compared, the lowest one's relaxation strains the crystal by up to 1.4% and shifts atoms by up to 0.60 Å.", "The ground state's band edges weren't searched for again with spin–orbit coupling, so its gap with that may be too wide.", "Without a U, the gap in r²SCAN of a compound with moments on an open d shell can be several times too narrow."]}, "run_times": {"this_property": ["r²SCAN single point with electric field gradients (58 atoms, 128 k-points, spin-polarised, 800 eV cutoff): 60 min on 32 vCPUs (AMD EPYC).", "r²SCAN single point (58 atoms, 128 k-points, spin-polarised): 33 min on 16 vCPUs (AMD EPYC).", "Together these used 41 vCPU-hours."]}}